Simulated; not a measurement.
{"formula": "Ca4ZnO5", "space_group": "I4", "property": "vacancy", "of": {"defect": "O vacancy", "site": ["O", "2a", 0, 0, 0.0358], "charge": 0}, "method": {"name": "r²SCAN supercell, relaxed in a fixed cell", "program": "dft", "known_error": "In 25 pure metals the vacancy's energy was 0.3 eV from the measured one on average and up to 1.1 eV off, and O's in twelve oxides 0.8 eV and up to 1.9; no alloy or metallic compound was checked, and of magnetic compounds only two oxides, whose O vacancies were 0.3 and 0.9 eV too high."}, "notes": ["It is in a supercell of 80 atoms that repeats every 10.4 Å.", "In the compound the chemical potential of O is at most its element's, and wherever it is lower, the vacancy costs less by as much.", "Only the neutral defect was calculated, though in a crystal with a gap a charged one may cost less.", "An element's sites are numbered in the order in which the structure lists them.", "The remaining notes are on the crystal's structure and ground state.", "The gap in r²SCAN is typically 20 to 30% too narrow, by our tests."], "structure": {"cell": {"a": 7.385, "c": 4.776}, "sites": [["Ca", "8c", 0.1011, 0.2965, 0], ["Zn", "2a", 0, 0, 0.4659], ["O", "2a", 0, 0, 0.0358], ["O", "8c", 0.0942, 0.2891, 0.5036]], "relaxed_in": "r²SCAN", "starting_structure": "a calculated one from the Alexandria database"}, "values": {"formation_energy_with_its_atom_put_in_its_element_eV": 5.68, "the_same_with_no_atom_moved_eV": 6.02, "element_as": "O₂ molecules", "change_of_net_moment_muB": 0.0}, "ground_state": {"method": "r²SCAN", "program": "dft", "energy_above_hull_meV_per_atom": 61, "magnetic_order": "none"}, "notes_on_the_results": {"notes": ["Of the sites that DFT relaxed, the cheapest is O1.", "Relaxing moves the nearest atoms: 1 Zn by 0.39 Å inwards; 4 Ca by 0.08 Å outwards.", "The crystal's gap in r²SCAN is 3.88 eV, and the vacancy leaves 2.0 electrons in it, about 1.7 eV above the valence band.", "A learned potential (PET-OMat) gave DFT its first guesses. It also pushed the atoms around this vacancy to look for other minima, and the lowest that it reached in that way led DFT to a higher form. From the undistorted crystal, DFT reached the same energy. Also relaxed: O1 from a pushed guess, 0.21 eV higher (its largest move is O's 0.40 Å, its shortest new contact is O–Zn at 2.04 Å and its highest filled level lies about 2.3 eV above the valence band); O2 from the undistorted crystal, 0.27 eV higher (its largest move is Zn's 0.62 Å, its shortest new contact is O–Zn at 2.02 Å and its highest filled level lies about 1.4 eV above the valence band); O2 from its first guess, 0.34 eV higher (its largest move is Zn's 0.55 Å and its highest filled level lies about 1.6 eV above the valence band)."]}, "run_times": {"this_property": ["The learned potential PET-OMat, relaxations of a supercell with a vacancy (79 atoms, 2 defect positions): 41 s on 16 vCPUs (AMD EPYC).", "r²SCAN relaxation in a fixed cell, 6 runs (9 k-points): from 26 s (79 atoms, 7 steps) to 64 s (79 atoms, 10 steps) on 16 vCPUs (AMD EPYC), summing to 3.7 min.", "r²SCAN single point, 13 runs (79 atoms): from 15 s (9 k-points) to 62 s (9 k-points, spin-polarised) on 16 vCPUs (AMD EPYC), summing to 9.1 min.", "r²SCAN single point, 2 runs (10 atoms): 8 s (72 k-points) and 15 s (128 k-points) on 4 vCPUs (AMD EPYC).", "Together these used 3.6 vCPU-hours.", "Its runs, timed or not, include those on the perfect crystal, but not any shared ones behind its element's energy."]}}